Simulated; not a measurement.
{"formula": "PdP2", "space_group": "C2/c", "property": "point defect", "of": {"defect": "P vacancy"}, "method": {"name": "DD-RSH-CAM supercell at one k-point, with the atoms held where r²SCAN left them after a search in PBEsol, and corrected for its size", "program": "VASP 6.6.1, with our DFT code for the band gap and the permittivities, our DFT code for the step to the valence-band top, our DFT code for the search for higher spins, and pydefect 0.10.1 for the correction", "known_error": "This sort of defect wasn't checked systematically, but donors' levels deeper than 0.1 eV were 0.4 eV from measured ones on average, and anion vacancies' 0.2 eV. Any check of this hybrid's levels against measurement, here or in the notes, used r²SCAN's step from the supercell's highest filled level to the valence-band top. None was repeated with the hybrid's own step, which is used here. That step is calculated in our DFT code, and is taken to be the same in VASP."}, "notes": ["Charges from +3 to −3 were calculated, in a supercell of 54 atoms whose images lie 10.0 Å apart. There, at one mean-value k-point, away from Γ, VASP relaxed 19 defect structures with PBEsol, and then, with r²SCAN, the best at each charge that the defect held. A relaxation stops, often at its first step in the second functional, once it is predicted to gain under 4 meV more in the first or 8 meV in the second, and that gain is counted. One that runs out of steps may have up to 50 meV left. The size correction (after Kumagai and Oba) uses a static permittivity of 18 to 21 by axis.", "This method has missed carriers that trap themselves on low-spin Co in its oxides, so it may miss one on Pd here, and a level near a band edge may in truth be deeper."], "caution": "Some of these results are doubtful; see the notes after them.", "structure": {"cell": {"a": 6.894, "b": 5.864, "c": 5.887, "beta": 121.67}, "sites": [["Pd", "4c", 0.25, 0.25, 0], ["P", "8f", 0.1862, 0.1241, 0.334]], "relaxed_in": "r²SCAN", "starting_structure": "a calculated one from the Materials Project"}, "values": {"host_band_gap_eV": 0.86, "stable_charges": [0, -1], "further_charges_may_be_stable": true, "transition_levels": [{"charges": "0/-1", "above_valence_band_eV": null, "below_conduction_band_eV": null}]}, "ground_state": {"method": "r²SCAN", "program": "our DFT code", "energy_above_hull_meV_per_atom": 0, "magnetic_order": "none"}, "notes_on_the_results": {"notes": ["VASP then ran DD-RSH-CAM on five of the defect's structures and on the perfect cell, with the atoms held. Those are the states that were stable in r²SCAN or might become so, and the hybrid hasn't tested any other charge. The valence-band top is the perfect cell's highest level, moved by DD-RSH-CAM's own step from its k-point to the true top, and the gap of 0.9 eV is DD-RSH-CAM's by our DFT code. The step from the perfect cell's highest filled level to the valence-band top is 0.40 eV, by two DD-RSH-CAM runs in our DFT code on r²SCAN's structures: the perfect supercell at its one k-point, and the crystal's own cell on a k-mesh. Having only one k-point shifts that level, usually downwards through the exact exchange, and counting the step from it cancels that error. DD-RSH-CAM's share of exact exchange falls from 100% at short range to 5% at long range, which is the inverse of the crystal's electronic permittivity, and is half way between at 0.4 Å. Where a band edge is made of d levels whose shell isn't full, DD-RSH-CAM's gap can be far too wide: by 1 to 3 eV in the monoxides from MnO to NiO (Liu et al., 2020, J. Phys.: Condens. Matter 32, 015502). In our tests it is 0.7 eV too wide in TiO₂, whose shell is empty, and in LiCoO₂, whose cobalt has no moment, it is 6.5 eV where HSE06 gives 4.2.", "A carrier is widely spread in the hybrid. In so small a cell its exchange with itself and the size correction then make its level too deep, so that isn't settled. In our tests such acceptors came out 0.15 to 0.35 eV deeper than measured.", "A charge of +1 isn't counted, since its last carriers are probably the band's own, which only so small a cell holds near the defect.", "As the Fermi level rises through the gap, the defect's charge seems to go from +1 to 0, then −1. (+1/0) isn't settled, and came out 0.13 eV above the valence-band top and 0.73 eV below the conduction-band bottom. (0/−1) isn't settled, and came out 0.55 eV above the valence-band top and 0.31 eV below the conduction-band bottom.", "Counting from the valence-band top, the study from r²SCAN's energies, in HSE06's gap of 1.0 eV, has (0/−1) at 0.33 eV. That puts (0/−1) 0.67 eV below HSE06's conduction-band bottom.", "At a charge of +1, its 2 nearest P (at first 2.22 Å away) move by up to 0.3 Å inwards, and its 2 nearest Pd (at first 2.35 Å away) move about 0.05 Å outwards. At a charge of 0, with one unpaired electron and 36% of the atoms' spin on one P, its 2 nearest P (at first 2.22 Å away) move by up to 0.2 Å inwards, and its 2 nearest Pd (at first 2.35 Å away) move by under 0.05 Å on average. At a charge of −1, its 2 nearest P (at first 2.22 Å away) move about 0.15 Å inwards, and its 2 nearest Pd (at first 2.35 Å away) move by under 0.05 Å on average.", "Where a closed shell's last filled and first empty orbitals lay close in energy and were at least partly localised, our DFT code relaxed it in r²SCAN both without spin and as a triplet. For the charge of +1, where they lay 0.26 eV apart, the triplet puts a hole into the valence band, and so isn't counted as a state of the defect; its total energy is 0.16 eV higher than the closed shell's. For the charge of −1, where they lay 0.34 eV apart, the triplet lies 0.64 eV higher than the closed shell once the spread carriers have moved with the band edges (0.20 eV higher before). For the charge of −3, where they lay 0.28 eV apart, the triplet puts an electron into the conduction band, and so isn't counted as a state of the defect; its total energy is 0.13 eV higher than the closed shell's. With the true, wider gap the defect might hold such a triplet, so the spin at −3 is unsure in r²SCAN. Our DFT code then ran DD-RSH-CAM on both spins, each held at its own structure in r²SCAN. In DD-RSH-CAM the triplet at +1 puts a carrier into a band. At the closed shell's structure instead, the triplet puts a carrier into a band. In DD-RSH-CAM the triplet at −1 is 0.21 eV higher than the closed shell. At the closed shell's structure instead, the triplet lies 0.28 eV higher than the closed shell. In DD-RSH-CAM the triplet at −3 puts a carrier into a band. At the closed shell's structure instead, the triplet puts a carrier into a band. No state with opposed spins and no net moment was sought.", "At a charge of +1 a carrier has a wide orbital, which in so small a cell gains up to 0.11 eV too much by exchange with itself, so it may be bound that much less.", "The remaining notes are on the crystal's structure and ground state.", "At its size, the gap in r²SCAN is typically 20 to 40% too narrow, by our tests, and can be under half the real one."]}, "run_times": {"this_property": ["Our DFT code, r²SCAN DFPT permittivity and Born charges with their ground state (6 atoms, 216 k-points, 405-point k-mesh for the density and further k-points of its own for the field's response): 26 s on 16 vCPUs (AMD EPYC).", "Our DFT code, RPA@r²SCAN dielectric matrix at one q-point with its ground state (6 atoms, 9 k-points, 909 empty bands, 150 eV screening cutoff): 9 s on 16 vCPUs (AMD EPYC).", "Our DFT code, DD-RSH-CAM single point (6 atoms, 150 k-points): 37 s on 16 vCPUs (AMD EPYC).", "Our DFT code, DD-RSH-CAM's screened stand-in single point with band energies (6 atoms, 150 k-points, bands at 10 k-points): 99 s on 16 vCPUs (AMD EPYC).", "Our DFT code, r²SCAN single point (6 atoms, 100 k-points): 6 s on 4 vCPUs (AMD EPYC).", "Our DFT code, HSE06 single point with band energies (6 atoms, 150 k-points, bands at 10 k-points): 81 s on 16 vCPUs (AMD EPYC).", "Our DFT code, r²SCAN single point with band energies (6 atoms, 175 k-points, bands at 4 k-points): 6 s on 4 vCPUs (AMD EPYC).", "Our DFT code, r²SCAN DFPT Γ-point phonons, permittivity and Born charges with their ground state (6 atoms, 216 k-points, 405-point k-mesh for the density and further k-points of its own for the field's response): 43 s on 16 vCPUs (AMD EPYC).", "pydefect, finite-size charge corrections, 34 runs: 2 to 4 s each on 4 vCPUs, summing to 78 s.", "Our DFT code, r²SCAN relaxation of a supercell's atoms, to compare its spins, 6 runs (53 atoms, 1 k-point): from 74 s (2 steps) to 4.7 min (spin-polarised, 4 steps) on 4 vCPUs (Intel Xeon), summing to 18 min.", "Our DFT code, DD-RSH-CAM single point of a supercell, to compare its spins, 9 runs (53 atoms, 1 k-point): from 59 s to 6.3 min (spin-polarised) on 4 vCPUs (Intel Xeon), summing to 32 min.", "Our DFT code, DD-RSH-CAM single point of the perfect supercell for the step to the valence-band top (54 atoms, 1 k-point): 11 s on 16 vCPUs (Intel Xeon).", "Our DFT code, DD-RSH-CAM single point with band edges for the step to the valence-band top (6 atoms, 180 k-points): 10 s on 16 vCPUs (Intel Xeon).", "Its runs, timed or not, include those on the perfect crystal, and the semilocal search for the defect's structures."]}}